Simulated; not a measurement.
{"property": "migration barrier of a dopant or an impurity", "host": "GeO2", "host_structure": "α-quartz", "guest": "Ar", "defect": "interstitial Ar", "charge": 0, "unpaired_electrons": 0, "choice_of_charge": "Only this charge was tried. It needn't be the stable one at a given Fermi level.", "definition": "The highest point of the lowest path that was found on which the guest can travel without end in at least one direction, counted from the defect's lowest form (a form is a relaxed local minimum), at a fixed charge and spin. As for diffusion in equilibrium, the path needn't pass through that form, though a guest that starts there has to get out of it first. The guest may take a host atom's site while that atom stays beside it (within 3.3 Å for the lowest form, unless the path has a lower one, and about 4.7 Å on the way, or 0.3 Å more in the larger cell). It leaves out the energy to form the defect, and any trapping at others.", "method": "Plane-wave PAW DFT in our DFT code, on the host's r²SCAN lattice, with the supercell fixed and all atoms free. Forms were relaxed from many starts and joined by climbing-image elastic bands, in r²SCAN at 420 eV, in 72 sites with one mean-value k-point. The search then went on from its low forms and hops in 243 sites with the Γ point. In all it took 55 relaxations and 15 bands in r²SCAN. r²SCAN's barrier is from single points on the deciding structures, at 520 eV with one mean-value k-point. HSE06's adds to each of those the change from r²SCAN to HSE06 in the 72-site cell, where both relaxed the forms and the bands. HSE06 had no search of its own. The barrier has no spin polarisation. Single points at 420 eV, with the searches' k-points, then tested the lowest form and the highest saddle against r²SCAN's triplet and, if that lay under 2.5 eV above, against a start with opposite spins. Warnings about magnetism can come from those. There is no zero-point, thermal, spin–orbit or added dispersion term.", "known_errors": "Against measured barriers of interstitials, r²SCAN missed 13 in covalent semiconductors, mostly silicon, by 0.11 eV on average (at worst 0.75 too low); 5 of H, Li and He in TiO₂, SnO₂ and In₂O₃ by 0.42 eV on average (at worst 1.15 too low); and 10 loosely measured ones, most in nitrides, by 0.43 eV on average (at worst 1.15 too low). HSE06 did about as well. None was of a halogen or in HfO₂, ZrO₂ or Al₂O₃, and a measured barrier can include trapping or be along a harder direction. The search can miss a lower form or path. A second one, with other random starts and twice the effort, moved 3 of 97 barriers by over 0.1 eV. VASP, on the same structures, came within 0.02 eV of 18 r²SCAN barriers of closed-shell defects in hosts with a gap, on average, and 0.11 at worst.", "migration_barrier_eV": {"r2SCAN": 0.23, "HSE06": 0.23}, "r2SCAN_barrier_is_for_travel": "along [0 0 1]", "directions": {"about": "These are r²SCAN's as relaxed, and those by extent count from form A. Directions and planes are in the conventional cell, and stand for their equivalents, which together may span more dimensions than one path does. All but the lowest had a lighter search, and so are upper bounds.", "r2SCAN_barriers_by_extent_of_travel_eV": {"along [0 0 1]": 0.23, "in all three dimensions": 1.0}}, "path": {"about": "Structures and energies here are r²SCAN's as relaxed, before the final single points, and energies count from form A. A letter stands for all of a form's copies by symmetry, and a hop may be taken either way. Up to five of the lowest forms are listed, with those on the path. Other atoms than those named may lie well off their sites.", "forms": {"A": {"r2SCAN_energy_eV": 0.0, "is": "Ar between the sites. Nearest to the guest are 2 O at 2.54 Å, 6 O at 2.79 to 2.92 Å, 2 Ge at 2.88 Å and at least 2 Ge at 3.10 Å."}}, "hops": [{"hop": 1, "between": ["A", "A"], "largest_moves": "Ar by 2.3 Å", "r2SCAN_energies_along_it_eV": [0.0, 0.04, 0.14, 0.23, 0.15, 0.04, 0.0], "is_the_highest": true}], "a_sequence_of_hops_that_repeats": [1], "at_the_highest_saddle": "Nearest to the guest are 4 O at 2.56 to 2.61 Å, 4 Ge at 2.88 to 2.96 Å, 2 O at 2.97 Å and at least 2 O at 3.19 Å."}, "r2SCAN_as_relaxed_by_sites_in_the_supercell_eV": {"72": 0.22, "243": 0.23, "72, for the larger cell's form and saddle": 0.21}, "structures": {"about": "The cells are the host's r²SCAN ones. The atoms are those within 4.5 Å of the guest, in Å from it, as r²SCAN relaxed them. The saddle needn't lie beside the lowest form.", "space_group": "P3_121 (152)", "conventional_cell_ang": [[4.986, 0.0, 0.0], [-2.493, 4.318, 0.0], [0.0, 0.0, 5.677]], "supercell_ang": [[-7.48, 12.955, 0.0], [-7.48, -12.955, 0.0], [0.0, 8.637, 17.032]], "lowest_form": ["Ar 0.00 0.00 0.00", "O 2.29 0.98 0.50", "O -1.99 -1.49 -0.51", "O -1.53 -0.31 2.31", "O 1.04 1.17 -2.31", "Ge -2.60 -0.77 0.97", "Ge 1.97 1.87 -0.98", "O 1.74 -1.82 1.46", "O 0.70 -2.42 -1.46", "O -0.91 2.34 1.48", "O -1.58 1.96 -1.48", "Ge 2.89 -0.58 0.96", "Ge -0.94 -2.79 -0.97", "Ge -0.82 1.21 2.82", "Ge -0.64 1.32 -2.82", "O 1.15 3.31 -0.43", "O -3.44 0.65 0.42", "O 0.84 0.95 3.31", "O -1.24 -0.25 -3.31", "Ge 0.15 3.64 0.97", "Ge -3.22 1.69 -0.98", "O -0.91 -3.75 0.48", "O 3.71 -1.08 -0.49", "Ge 1.81 -2.95 2.80", "Ge 1.65 -3.04 -2.80", "O -3.68 -1.96 1.64", "O 3.53 2.21 -1.64"], "highest_saddle": ["Ar 0.00 0.00 0.00", "O 0.26 2.51 0.43", "O -2.30 1.03 -0.44", "O 0.59 -2.06 1.49", "O 1.49 -1.54 -1.49", "Ge -1.44 2.49 0.00", "Ge 1.44 -2.50 0.00", "Ge -1.11 -1.95 1.93", "Ge 2.25 -0.01 -1.93", "O -1.67 -0.36 2.42", "O 1.15 1.27 -2.42", "O -2.00 -2.43 0.50", "O 3.11 0.51 -0.50", "Ge 1.22 2.68 1.87", "Ge -2.93 0.28 -1.88", "O 1.02 1.40 3.07", "O -1.73 -0.18 -3.07", "O 3.11 -0.30 2.33", "O -1.29 -2.85 -2.33", "O -2.20 3.04 1.45", "O -1.53 3.43 -1.45", "O 0.76 -4.00 -0.55", "O 3.09 -2.66 0.55", "O -3.83 -1.11 -1.35", "O 2.88 2.77 1.35", "Ge 2.09 0.16 3.68", "Ge -1.19 -1.73 -3.68", "Ge -3.66 -2.18 0.02", "Ge 3.71 2.08 -0.02"]}, "warnings_in_any_run_including_those_set_aside": {"cutoff_below_recommended": "The cutoff of 420 eV is below the recommended 510 eV.", "lost_moment": "An atom or the cell lost its initial magnetic moment."}, "run_times": ["a first look at one charge, with several r²SCAN relaxations side by side, in our DFT code (73 atoms): 110 s on 16 vCPUs (AMD EPYC).", "a stretch of the search, which is many r²SCAN relaxations and elastic bands, in our DFT code, 2 runs (73 to 244 atoms): 1,326 to 1,409 s each on 16 vCPUs (AMD EPYC).", "r²SCAN single point, in our DFT code, 2 runs (73 atoms): 17 to 19 s each on 16 vCPUs (AMD EPYC).", "r²SCAN single point, at the higher cutoff and on the finer mesh, in our DFT code, 2 runs (244 atoms): 64 to 71 s each on 16 vCPUs (AMD EPYC).", "relaxations in r²SCAN and then in HSE06, in our DFT code (73 atoms): 95 s on 16 vCPUs (AMD EPYC).", "elastic bands in r²SCAN and then in HSE06, with their ends' relaxations, in our DFT code (73 atoms): 283 s on 16 vCPUs (AMD EPYC).", "HSE06 single point, in our DFT code (73 atoms): 76 s on 16 vCPUs (AMD EPYC).", "r²SCAN single points that test a closed shell against spin-polarised states, in our DFT code, 3 runs (73 to 244 atoms): 42 to 256 s each on 16 vCPUs (AMD EPYC)."]}